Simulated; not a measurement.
{"formula": "MgMn2Te4", "space_group": "Fd-3m", "property": "magnetic ground state among collinear orders", "method": {"name": "r²SCAN+rVV10", "program": "dft", "known_error": "On metals of V to Ni other than oxides and halides in our tests, it told rightly whether a magnet has a net moment or is an antiferromagnet in 82 of 96, made strong magnets' net moments 14% too large on average, and gave moments to 13 of 22 that have no magnetic order. Its competing phases and elements may have used any of our builds. Put on one zero, their energies agreed within 0.13 meV per atom in nine of ten, but about one magnetic run in fifty ended in another state."}, "notes": ["The moments are spins alone, and a site's is that within a sphere whose radius is about 0.4 of its atom's shortest bond.", "The values with spin–orbit coupling rest on a further run, with no atom moved and the spins started along c. All the others leave it out.", "The polarisation is averaged over about 0.1 eV.", "r²SCAN+rVV10 can give a metal moments that are too large, or that the real one lacks, and can choose the wrong order."], "caution": "Some of these results are doubtful; see the notes after them.", "structure": {"origin_choice": 2, "cell": {"a": 11.702}, "sites": [["Mg", "8a", 0.125, 0.125, 0.125], ["Mn", "16d", 0.5, 0.5, 0.5], ["Te", "32e", 0.2607, 0.2607, 0.2607]], "relaxed_in": "r²SCAN+rVV10", "starting_structure": "a calculated one from the Open Quantum Materials Database"}, "values": {"magnetic_order": "ferromagnetic", "kind_of_order_is_decided_in_this_method": true, "net_moment_μB_per_formula_unit": 8.0, "magnetisation_T": 0.47, "site_moments_μB": {"Mg": 0.03, "Mn": 4.13, "Te": -0.12}, "spin_polarisation_at_fermi_level_percent": 100, "whole_band_gap_of_the_insulating_spin_eV": 1.06, "with_spin_orbit": {"sizes_of_spin_moments_μB": {"Mn": 4.14}, "net_spin_moment_μB_per_formula_unit": 8.05}, "without_it_on_the_same_k_points": {"sizes_of_spin_moments_μB": {"Mn": 4.13}, "net_spin_moment_μB_per_formula_unit": 8.0}, "list_of_orders": [{"order": "parallel spins", "energy_meV_per_magnetic_atom": 0}, {"order": "spins opposed in 1/4 of the Mn–Mn pairs at 4.14 Å and half at 7.17 Å", "energy_meV_per_magnetic_atom": 74}, {"order": "spins opposed in 2/3 of the Mn–Mn pairs at 4.14 Å and 2/3 at 7.17 Å", "energy_meV_per_magnetic_atom": 84}, {"order": "spins opposed in 1/3 of the Mn–Mn pairs at 4.14 Å and 2/3 at 7.17 Å", "energy_meV_per_magnetic_atom": 98}]}, "ground_state": {"method": "r²SCAN+rVV10", "program": "dft", "energy_above_hull_meV_per_atom": 67}, "notes_on_the_results": {"notes": ["By their coarse meshes of k-points, the list's energies can be several meV off.", "This is the lowest state found from five collinear starts. The list's distances and energies, per Mn, are from rougher runs with fewer k-points, on the structure relaxed from parallel spins. With the two compared states relaxed and with the full k-points, the best other state lies 71 meV per Mn higher. The list leaves out further states, from +127 up.", "The Mn ions lie on a symmetry axis and, by a rough count from the net moment, may have their d level partly filled, and no run started from a Jahn–Teller distortion that alternates from ion to ion. So r²SCAN+rVV10 could have missed a gap that needs such a distortion, or an order of the orbitals or charges.", "It is a half-metal, with its gap in the minority spin."]}}